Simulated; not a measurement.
{"formula": "Co2Ge3Se3", "space_group": "R-3", "property": "refractive index and optical absorption", "method": {"name": "r²SCAN by independent particles, moved to HSE06's gap, without excitons, local fields, phonons or spin–orbit coupling", "program": "dft", "known_error": "In our tests on 54 crystals with direct gaps over 1.2 eV, it missed the refractive index measured below the gap by 3% on average, while Abbe numbers were about a quarter too high, and absorption near the edge was often only half the measured."}, "notes": ["The onsets share the error of HSE06's gap. In our tests on eight compounds of Cr, Fe, Co or Ni without moments, HSE06's gap was always wider than the measured one, by 0.5 to 2.3 eV, about as much as it lay above plain r²SCAN's."], "caution": "Some of these results are doubtful; see the notes after them.", "values": {"refractive_index_at_long_wavelengths": 3.92, "electronic_permittivity": 15.4, "refractive_index_at_589_nm": 5.07, "refractive_index_at_589_nm_by_polarisation": {"across c": 5.06, "along c": 5.08}, "birefringence_at_long_wavelengths": 0.008, "birefringence_at_589_nm": 0.022, "abbe_number": null, "onset_of_direct_absorption_at_1_per_μm_eV": 1.35, "onset_above_band_gap_eV": 0.2, "onset_of_direct_absorption_at_10_per_μm_eV": 2.17, "direct_absorption_at_589_nm_per_μm": 7.9, "efficiency_of_an_ideal_solar_cell_0.5_μm_thick_by_direct_absorption_percent": 26.4}, "structure": {"cell": {"a": 11.719, "c": 14.382}, "sites": [["Co", "6c", 0, 0, 0.2499], ["Co", "18f", 0.0009, 0.5001, 0.2517], ["Ge", "18f", 0.0039, 0.167, 0.8396], ["Ge", "18f", 0.0575, 0.7864, 0.4433], ["Se", "18f", 0.0186, 0.1803, 0.3344], ["Se", "18f", 0.0541, 0.601, 0.6006]], "relaxed_in": "r²SCAN", "starting_structure": "a measured one from the Crystallography Open Database"}, "ground_state": {"method": "r²SCAN", "program": "dft", "energy_above_hull_meV_per_atom": 0, "magnetic_order": "none"}, "notes_on_the_results": {"notes": ["Every transition is moved up by 0.53 eV, which makes the least direct gap 1.28 eV, as in HSE06. The band gap in HSE06 is 1.15 eV, and without phonons nothing is absorbed between the two.", "The transition across r²SCAN's least direct gap, at Γ, is allowed: its Kane energy 2|p|²/m is 1.52 eV, as a mean over polarisations (2.3 across c and 0.00 along c). That is summed over the 2 transitions within about 0.03 eV of the lowest.", "The polarisations' onsets lie close together: their spread, from where one reaches 1 per μm to where all do, is 0.06 eV.", "Up to 8 eV, the mean ε₂, smoothed, has a peak of 24 at 3.1 eV.", "Light of 589 nm lies above the direct gap, so the index there is the real part of a complex one, which we haven't tested and which can change fast with the wavelength. The mean index rises by 0.6393 from 656 to 486 nm, for an Abbe number of 6.4, which doesn't count, since the crystal absorbs at or near those wavelengths.", "Sunlight (AM1.5G) offers 42.4 mA/cm² above the band gap of 1.15 eV, of which a film 500 nm thick on a mirror, with no reflection at its front, absorbs 33.6 by direct transitions. With only the radiative loss of a perfect absorber with that gap, a film's efficiency would be 26.4%.", "If this gap lies between the filled and the empty d levels of Co, HSE06 may overstate it, since in pyrite it sets such levels over 1 eV farther apart than GW does (Zhang and Jiang, 2021, Front. Chem. 9, 747972). The onsets would then be too high, and the index too low.", "The remaining notes are on the crystal's structure and ground state.", "An atom of Co has a shortest bond of 2.35 Å, against 2.10 in the starting structure.", "The crystal's relaxation began in space group R3 with 32 atoms in the primitive cell, and ended within 0.03 Å of the higher symmetry of space group R-3.", "At its size, the gap in r²SCAN is typically 20 to 40% too narrow, by our tests, and can be under half the real one."]}, "run_times": {"this_property": ["HSE06 single point with band energies (32 atoms, 32 k-points, bands at 1 k-point): 96 s on 32 vCPUs (AMD EPYC).", "HSE06 single point (32 atoms, 32 k-points): 4.0 min on 32 vCPUs (AMD EPYC).", "r²SCAN single point with independent-particle optics, 2 runs (32 atoms, 54 k-points): 41 s (1 k-point for the optics, 84 empty bands) and 39 min (153 empty bands) on 16 vCPUs (AMD EPYC).", "Together these used 14 vCPU-hours."]}}